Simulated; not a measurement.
{"material": "amorphous Ca₀.₇Ti₀.₃O₁.₃ on GaN", "family": "amorphous insulators on GaN and silicon carbide", "design": {"channel": "GaN", "host": "Ca", "guest": "Ti", "share": 0.3, "nitrogen": 0}, "what": "one cell of amorphous Ca₀.₇Ti₀.₃O₁.₃", "formula": "Ca33Ti14O61", "method": "Quenched from the melt with the learned potential PET-MAD, which also gave the vibrations, and relaxed with its cell in r²SCAN (our DFT code). The gap with vibrations is from one snapshot, so its difference from the gap at rest is noisy. A gap is at Γ. It passes over one filled level for every 20 anions, and up to as many empty ones that are spread over fewer than ten atoms. The optical permittivity is from r²SCAN in VASP.", "check_against_measurements": {"summary": "Barriers for holes were compared with 18 photoemission values from three groups, mostly of simple oxides on GaN. A change of insulator within one group's values was 0.63 eV off, against 1.03 eV for predicting no change, but among the metal oxides alone it was hardly better than predicting no change. Barriers for electrons failed the same check (1.6 eV off, no better than no change), and oxynitrides, the interface's own dipole and the other properties are unchecked.", "properties": {"barrier for holes": {"bar": "missed, with an error in a change of 0.63 eV, where 0.5 was allowed and predicting no change gives 1.03", "least_change_taken_as_resolved": "0.65 eV"}}, "failed": {"barrier for electrons": "an error in a change of 1.63 eV, against a bar of 0.50 and 1.60 for predicting no change"}}, "known_limit": "Against 12 measured cases on GaN and SiC, ten of this method's conduction edges were within about 0.8 eV, as often high as low. MgO's was about 3 eV too low, and that of an oxide of Al and Ti 1.5 eV too high. So a change in the barrier for electrons between insulators was no better than predicting none.", "caveats": ["By our own rule, a cell is partly crystallised if its cations' strongest Bragg peak is over half a perfect crystal's. Glassy ones have 0.15 to 0.4 of it, and some lie between.", "The hybrid's gaps of these glasses can miss those of real films by about 2 eV either way. Silica's is 9.9 eV against a measured 8.9 (Afanas'ev and Stesmans, 2000), and MgO's barriers on GaN are 2.3 eV for holes and 0.1 for electrons, against a measured 1.2 and 2.8 (Supardan and colleagues, 2019)."], "quench_ps": 13.8, "partly_crystallised": false, "density_g_cm3": 2.931, "optical_permittivity_zz": 3.328, "gap_ev": {"r2scan": 3.665, "hse06": 4.606, "dielectric_dependent_pbe0": 5.8, "dielectric_dependent_pbe0_with_vibrations": 5.792}, "cations": {"Ca": {"anions_around": 5.515, "median_bond_angstrom": 2.352}, "Ti": {"anions_around": 4.571, "median_bond_angstrom": 1.835}}, "largest_force_left_ev_angstrom": 0.037, "structure_from_learned_potential": {"lattice_angstrom": [[11.989, 0.0, 0.0], [0.0, 11.989, 0.0], [0.0, 0.0, 11.989]], "sites_fractional": [["O", 0.9871, 0.7611, 0.9625], ["O", 0.2744, 0.1852, 0.58], ["O", 0.602, 0.0445, 0.9461], ["Ti", 0.5806, 0.4075, 0.7938], ["O", 0.6894, 0.0088, 0.5111], ["O", 0.3485, 0.7157, 0.8277], ["Ti", 0.2879, 0.9775, 0.0851], ["Ti", 0.353, 0.7591, 0.6841], ["Ca", 0.4866, 0.1813, 0.9527], ["O", 0.2262, 0.7299, 0.6123], ["Ca", 0.0282, 0.1211, 0.7107], ["O", 0.1982, 0.0104, 0.7324], ["O", 0.7218, 0.7141, 0.5916], ["Ca", 0.823, 0.8464, 0.6915], ["Ca", 0.3846, 0.1721, 0.4186], ["O", 0.7961, 0.314, 0.4038], ["Ca", 0.3408, 0.5252, 0.8783], ["Ti", 0.5594, 0.965, 0.5844], ["O", 0.4587, 0.3589, 0.8787], ["O", 0.2891, 0.9811, 0.4808], ["Ca", 0.1945, 0.8112, 0.4464], ["Ca", 0.7788, 0.0495, 0.8879], ["Ca", 0.0863, 0.6028, 0.6125], ["Ti", 0.9005, 0.3098, 0.2918], ["O", 0.0022, 0.2811, 0.8365], ["O", 0.4723, 0.0898, 0.5813], ["Ca", 0.1505, 0.1883, 0.2276], ["O", 0.7517, 0.2046, 0.2121], ["O", 0.0468, 0.7533, 0.3607], ["O", 0.2164, 0.8636, 0.017], ["Ca", 0.1673, 0.334, 0.4773], ["O", 0.5813, 0.5495, 0.8373], ["O", 0.3893, 0.1028, 0.7947], ["O", 0.9295, 0.582, 0.5017], ["Ti", 0.663, 0.9369, 0.3654], ["O", 0.0121, 0.3751, 0.3727], ["Ca", 0.0461, 0.475, 0.0602], ["O", 0.2388, 0.0122, 0.2219], ["O", 0.265, 0.4351, 0.7029], ["Ca", 0.7558, 0.5463, 0.2317], ["O", 0.5508, 0.2453, 0.3598], ["O", 0.8769, 0.1687, 0.0053], ["O", 0.5565, 0.784, 0.952], ["Ca", 0.3916, 0.9125, 0.3092], ["Ca", 0.3789, 0.2772, 0.7075], ["Ca", 0.0518, 0.5612, 0.3501], ["Ca", 0.9161, 0.3741, 0.5375], ["O", 0.4192, 0.9102, 0.1158], ["O", 0.9028, 0.5282, 0.9134], ["O", 0.6966, 0.328, 0.8565], ["Ca", 0.861, 0.3983, 0.7877], ["O", 0.5471, 0.2462, 0.1162], ["Ca", 0.6077, 0.9151, 0.0798], ["Ca", 0.6086, 0.3967, 0.4645], ["O", 0.5233, 0.3874, 0.6492], ["O", 0.9666, 0.8764, 0.1679], ["Ti", 0.7857, 0.5854, 0.543], ["Ti", 0.1382, 0.3883, 0.7824], ["O", 0.4659, 0.5283, 0.4006], ["O", 0.8815, 0.4131, 0.1772], ["Ti", 0.9179, 0.6684, 0.8584], ["O", 0.1986, 0.5244, 0.4604], ["Ca", 0.7502, 0.3229, 0.0537], ["Ca", 0.6053, 0.711, 0.7491], ["O", 0.6759, 0.7952, 0.3215], ["O", 0.92, 0.9795, 0.7754], ["O", 0.8065, 0.7038, 0.1341], ["O", 0.0986, 0.0742, 0.9251], ["O", 0.7665, 0.4632, 0.6319], ["Ti", 0.6066, 0.1811, 0.2382], ["O", 0.6557, 0.4843, 0.0969], ["Ca", 0.0782, 0.8919, 0.8532], ["Ca", 0.5632, 0.6881, 0.4453], ["O", 0.6305, 0.9102, 0.7119], ["O", 0.8085, 0.9744, 0.3334], ["Ti", 0.2472, 0.1072, 0.8546], ["O", 0.213, 0.2441, 0.8111], ["O", 0.1298, 0.5832, 0.1845], ["O", 0.5251, 0.8847, 0.4557], ["Ti", 0.0191, 0.2019, 0.9656], ["Ca", 0.383, 0.7432, 0.0182], ["O", 0.4065, 0.9042, 0.6711], ["O", 0.1547, 0.4775, 0.8973], ["Ca", 0.8375, 0.1258, 0.4499], ["O", 0.2988, 0.7576, 0.2995], ["Ca", 0.3637, 0.5242, 0.554], ["O", 0.2625, 0.2728, 0.3387], ["O", 0.5814, 0.022, 0.2594], ["O", 0.0841, 0.2807, 0.0727], ["O", 0.9811, 0.716, 0.7308], ["O", 0.0328, 0.4349, 0.6812], ["Ca", 0.8729, 0.0564, 0.1705], ["Ca", 0.8771, 0.8001, 0.319], ["Ca", 0.3099, 0.5696, 0.2769], ["Ca", 0.6721, 0.6341, 0.9848], ["O", 0.3135, 0.104, 0.9994], ["Ca", 0.4966, 0.9363, 0.8431], ["O", 0.462, 0.6764, 0.6193], ["Ti", 0.3147, 0.0392, 0.6161], ["O", 0.7933, 0.9326, 0.0364], ["O", 0.7802, 0.7266, 0.8469], ["O", 0.95, 0.1977, 0.572], ["Ti", 0.8816, 0.8148, 0.0644], ["Ca", 0.1341, 0.7697, 0.1865], ["O", 0.7071, 0.5573, 0.4164], ["Ca", 0.4877, 0.425, 0.0909], ["O", 0.9665, 0.1709, 0.2844], ["O", 0.3781, 0.5645, 0.0649]]}, "structure_after_r2scan": {"lattice_angstrom": [[12.267, 0.122, -0.081], [0.122, 11.965, 0.28], [-0.081, 0.28, 11.467]], "sites_fractional": [["O", 0.9991, 0.7504, 0.975], ["O", 0.2805, 0.1822, 0.5752], ["O", 0.5926, 0.0574, 0.9605], ["Ti", 0.5797, 0.4045, 0.7976], ["O", 0.6796, 0.0401, 0.507], ["O", 0.3489, 0.6858, 0.83], ["Ti", 0.2802, 0.9649, 0.0855], ["Ti", 0.3479, 0.7525, 0.686], ["Ca", 0.4635, 0.1823, 0.9823], ["O", 0.2205, 0.7417, 0.6081], ["Ca", 0.0172, 0.1247, 0.7084], ["O", 0.1926, 0.0138, 0.7308], ["O", 0.7319, 0.7176, 0.6103], ["Ca", 0.8204, 0.8536, 0.7039], ["Ca", 0.4042, 0.1704, 0.4195], ["O", 0.8164, 0.3418, 0.3689], ["Ca", 0.3459, 0.5039, 0.9099], ["Ti", 0.5727, 0.9806, 0.595], ["O", 0.4593, 0.3501, 0.8748], ["O", 0.3112, 0.9839, 0.4768], ["Ca", 0.2117, 0.8258, 0.4228], ["Ca", 0.761, 0.0617, 0.8845], ["Ca", 0.0779, 0.6268, 0.5886], ["Ti", 0.9297, 0.308, 0.2731], ["O", 0.0014, 0.2862, 0.8299], ["O", 0.4718, 0.0942, 0.6038], ["Ca", 0.161, 0.1637, 0.2225], ["O", 0.7499, 0.1828, 0.2255], ["O", 0.0673, 0.7496, 0.3527], ["O", 0.2191, 0.8607, 0.9982], ["Ca", 0.1907, 0.3352, 0.4651], ["O", 0.596, 0.547, 0.836], ["O", 0.3771, 0.0977, 0.8172], ["O", 0.9083, 0.603, 0.4542], ["Ti", 0.6508, 0.9384, 0.3673], ["O", 0.0342, 0.3717, 0.3608], ["Ca", 0.053, 0.4681, 0.0476], ["O", 0.2259, 0.9629, 0.23], ["O", 0.2605, 0.4188, 0.6781], ["Ca", 0.7819, 0.5248, 0.2523], ["O", 0.56, 0.2706, 0.3653], ["O", 0.8704, 0.1689, 0.0044], ["O", 0.5565, 0.7791, 0.9503], ["Ca", 0.4122, 0.9117, 0.3081], ["Ca", 0.3821, 0.27, 0.7101], ["Ca", 0.0604, 0.5608, 0.3328], ["Ca", 0.9227, 0.3818, 0.522], ["O", 0.4178, 0.9121, 0.1034], ["O", 0.9144, 0.5237, 0.9052], ["O", 0.701, 0.3256, 0.8526], ["Ca", 0.8589, 0.3999, 0.7801], ["O", 0.5535, 0.2646, 0.1224], ["Ca", 0.6062, 0.9051, 0.0885], ["Ca", 0.6129, 0.4084, 0.4786], ["O", 0.5217, 0.39, 0.6481], ["O", 0.9543, 0.8705, 0.1595], ["Ti", 0.7771, 0.5988, 0.5317], ["Ti", 0.1389, 0.3913, 0.767], ["O", 0.4618, 0.5076, 0.3833], ["O", 0.8967, 0.407, 0.1511], ["Ti", 0.9286, 0.6683, 0.8642], ["O", 0.2048, 0.526, 0.4446], ["Ca", 0.7389, 0.3206, 0.0565], ["Ca", 0.5925, 0.7168, 0.7464], ["O", 0.6088, 0.8259, 0.2795], ["O", 0.9149, 0.9851, 0.7797], ["O", 0.8084, 0.6998, 0.1502], ["O", 0.087, 0.073, 0.9263], ["O", 0.7716, 0.4641, 0.6109], ["Ti", 0.6072, 0.189, 0.2488], ["O", 0.6627, 0.4807, 0.1259], ["Ca", 0.0748, 0.8914, 0.8477], ["Ca", 0.5242, 0.6898, 0.4112], ["O", 0.6411, 0.9248, 0.7293], ["O", 0.7981, 0.9486, 0.3438], ["Ti", 0.2338, 0.1059, 0.8603], ["O", 0.2059, 0.2426, 0.8057], ["O", 0.1365, 0.5875, 0.1647], ["O", 0.5473, 0.8794, 0.481], ["Ti", 0.0098, 0.2012, 0.9665], ["Ca", 0.3899, 0.7351, 0.016], ["O", 0.4042, 0.8957, 0.6906], ["O", 0.164, 0.4728, 0.8882], ["Ca", 0.8286, 0.1346, 0.4345], ["O", 0.3523, 0.7438, 0.3313], ["Ca", 0.3631, 0.523, 0.5501], ["O", 0.2753, 0.2558, 0.3223], ["O", 0.5543, 0.0444, 0.284], ["O", 0.0776, 0.2728, 0.078], ["O", 0.9766, 0.7262, 0.7255], ["O", 0.0328, 0.4521, 0.6647], ["Ca", 0.8694, 0.0438, 0.1699], ["Ca", 0.8926, 0.7842, 0.3271], ["Ca", 0.3046, 0.5751, 0.2706], ["Ca", 0.6688, 0.6258, 0.9987], ["O", 0.285, 0.1104, 0.0254], ["Ca", 0.4962, 0.947, 0.8543], ["O", 0.4534, 0.6755, 0.6104], ["Ti", 0.3174, 0.0358, 0.6211], ["O", 0.781, 0.9303, 0.0345], ["O", 0.7982, 0.738, 0.8872], ["O", 0.9234, 0.2055, 0.5721], ["Ti", 0.8663, 0.8062, 0.0538], ["Ca", 0.1125, 0.7724, 0.1497], ["O", 0.6833, 0.5806, 0.4124], ["Ca", 0.5033, 0.4356, 0.1976], ["O", 0.9719, 0.1574, 0.2823], ["O", 0.3947, 0.5575, 0.0899]]}, "run_times": ["r²SCAN and HSE06 on the channel's crystal in our DFT code (4 atoms): 11 s on 16 vCPUs (Intel Xeon).", "melt, quench and vibrations of the glass with PET-MAD, 6 runs (108 atoms): 2,183 to 3,921 s each on 4 vCPUs (AMD EPYC).", "r²SCAN relaxation of the glass in our DFT code, 6 runs (108 atoms): 169 to 1,045 s each on 16 vCPUs (Intel Xeon).", "levels of the glass in our DFT code, once with HSE06 and twice with dielectric-dependent PBE0, 6 runs (108 atoms): 362 to 1,057 s each on 16 vCPUs (AMD EPYC, Intel Xeon).", "melt and quench of the insulator on the channel with PET-MAD, 10 runs (292 atoms): 679 to 2,057 s each on 16 vCPUs (AMD EPYC, Intel Xeon).", "r²SCAN relaxation of the stack in our DFT code, 10 runs (382 atoms): 493 to 1,158 s each on 16 vCPUs (AMD EPYC, Intel Xeon)."]}